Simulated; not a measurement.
{"formula": "Pd6ZnIn5", "space_group": "Immm", "property": "relaxed structure and formation energy", "method": {"name": "r²SCAN", "program": "dft", "known_error": "On alloys and other crystals with few anions or none in our tests, it missed measured formation enthalpies by 0.05 eV per atom and volumes by 1.5% on average. Its competing phases and elements may have used any of our builds. Put on one zero, their energies agreed within 0.13 meV per atom in nine of ten, but about one magnetic run in fifty ended in another state."}, "notes": ["A learned potential took the relaxation's first steps, and DFT finished it. No distortion of lower symmetry was looked for, except any that an order of spins or orbitals brings, so the crystal may be unstable against one.", "The hull is built from a list of measured and predicted phases of these elements, in the same method. Most of those were relaxed by a learned potential and then loosely by DFT, which in a few left the potential's cell as it was.", "In our tests the cohesive energies of 22 transition metals missed by 0.4 eV per atom on average, and a compound carries its elements' errors in proportion.", "The states at the Fermi level are averaged over about 0.1 eV.", "A label such as Pd1 counts that element's sites, in the structure's order.", "The formation energy is relative to fcc Pd (ferromagnetic in r²SCAN, unlike the real metal; the moments lower that metal by about 10 meV per Pd atom), hcp Zn and tetragonal In.", "Our list of phases has no other structure of this formula, so none was compared."], "structure": {"cell": {"a": 4.568, "b": 6.456, "c": 13.749}, "sites": [["Pd", "4g", 0, 0.2405, 0], ["Pd", "8l", 0, 0.2573, 0.341], ["Zn", "2b", 0, 0.5, 0.5], ["In", "2c", 0.5, 0.5, 0], ["In", "4i", 0, 0, 0.168], ["In", "4j", 0.5, 0, 0.3323]], "relaxed_in": "r²SCAN", "before_relaxation": {"source": "a calculated one from the Alexandria database", "space_group": "Immm", "cell": {"a": 4.578, "b": 6.602, "c": 13.803}, "sites": [["Pd", "4g", 0, 0.2404, 0], ["Pd", "8l", 0, 0.2569, 0.3405], ["Zn", "2b", 0, 0.5, 0.5], ["In", "2c", 0.5, 0.5, 0], ["In", "4i", 0, 0, 0.1674], ["In", "4j", 0.5, 0, 0.3325]]}}, "values": {"formation_energy_eV_per_atom": -0.56, "energy_above_hull_meV_per_atom": 16, "cohesive_energy_eV_per_atom": 3.73, "band_gap_eV": 0.0, "states_at_fermi_level_per_eV_per_atom": 0.31, "unenhanced_sommerfeld_coefficient_mJ_per_K2_per_mol_of_atoms": 0.74, "density_g_per_cm3": 10.47, "volume_Å3_per_atom": 16.89, "magnetic_order": "none", "dimensions_of_bonding": 3, "is_polar": false, "nearest_neighbours_Å": {"Pd–Zn": 2.69, "Pd–In": 2.75}, "neighbours": {"Pd1": "2 Zn at 2.76 Å, 6 In (2 at 2.78, 2 at 2.83 and 2 at 2.85 Å) and 6 Pd (1 at 3.10, 4 at 3.16 and 1 at 3.35 Å)", "Pd2": "1 Zn at 2.69 Å, 7 In at 2.75 to 2.90 Å and 3 Pd (1 at 3.13 and 2 at 3.16 Å)", "Zn": "8 Pd (4 at 2.69 and 4 at 2.76 Å) and 6 In (2 at 3.23 and 4 at 3.25 Å)", "In1": "8 Pd (4 at 2.75 and 4 at 2.83 Å), 2 Zn at 3.23 Å and 4 In at 3.25 Å", "In2": "8 Pd (4 at 2.77, 2 at 2.78 and 2 at 2.90 Å) and 4 In (2 at 3.21 and 2 at 3.23 Å)", "In3": "8 Pd (4 at 2.83 and 4 at 2.85 Å) and 6 In (2 at 3.21, 2 at 3.23 and 2 at 3.25 Å)"}, "lowest_mixture_of_other_formulas": [{"formula": "Pd13In9", "space_group": "P-3m1", "share_of_atoms": 0.436, "formation_energy_eV_per_atom": -0.588, "structure_is_by_analogy": true}, {"formula": "Pd2In3", "space_group": "P-3m1", "share_of_atoms": 0.397, "formation_energy_eV_per_atom": -0.556, "structure_is_from": "the Materials Project"}, {"formula": "PdZn", "space_group": "P4/mmm", "share_of_atoms": 0.167, "formation_energy_eV_per_atom": -0.596, "structure_is_from": "the Materials Project"}], "energy_above_that_mixture_meV_per_atom": 16}, "notes_on_the_results": {"notes": ["The relaxed crystal is itself among the listed phases, one from Alexandria.", "No lower state came from starting with parallel spins."]}, "run_times": {"relaxation_and_ground_state": ["The learned potential PET-MAD, first guess at the structure, which DFT may not use (12 atoms): 15 s on 4 vCPUs (AMD EPYC).", "r²SCAN single point, 4 runs (12 atoms): from 15 s (160 k-points, light settings) to 59 s (160 k-points, spin-polarised, light settings) on 4 vCPUs (Intel Xeon), summing to 2.1 min.", "r²SCAN single point (12 atoms, 480 k-points): 15 s on 16 vCPUs (Intel Xeon).", "r²SCAN relaxation, 2 runs (12 atoms): 17 s (192 k-points, 6 steps) and 28 s (480 k-points, 5 steps) on 16 vCPUs (Intel Xeon).", "r²SCAN single point with band energies (12 atoms, 240 k-points, bands at 193 k-points): 20 s on 16 vCPUs (Intel Xeon).", "Together these used 31 vCPU-minutes."]}}